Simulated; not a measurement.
{"formula": "Na2PbO3", "space_group": "C2/m", "property": "refractive index and optical absorption", "method": {"name": "r²SCAN by independent particles, moved to HSE06's gap, without excitons, local fields, phonons or spin–orbit coupling", "program": "dft", "known_error": "In our tests on 54 crystals with direct gaps over 1.2 eV, it missed the refractive index measured below the gap by 3% on average, while Abbe numbers were about a quarter too high, and absorption near the edge was often only half the measured."}, "notes": ["If p, d or f levels of Pb form a band edge, spin–orbit coupling mixes them, which can brighten a weak or forbidden transition, though not one that parity forbids, and can shrink the spread between polarisations.", "The onsets share the error of HSE06's gap. In our tests on 150 semiconductors to which it gave 1 to 4 eV, HSE06 missed the measured gap by 0.3 eV on average, and was up to about 1 eV too narrow in ionic ones.", "The remaining notes are on the crystal's structure and ground state.", "The gap in r²SCAN is typically 20 to 30% too narrow, by our tests."], "values": {"refractive_index_at_long_wavelengths": 1.99, "electronic_permittivity": 3.95, "refractive_index_at_589_nm": 2.09, "refractive_index_at_589_nm_by_polarisation": {"nearly perpendicular to the ab plane": 2.04, "along b": 2.11, "at 3° from a": 2.11}, "birefringence_at_long_wavelengths": 0.065, "birefringence_at_589_nm": 0.073, "abbe_number": null, "onset_of_direct_absorption_at_1_per_μm_eV": 2.87, "onset_above_band_gap_eV": 0.29, "onset_of_direct_absorption_at_10_per_μm_eV": 3.38, "direct_absorption_at_589_nm_per_μm": 0, "efficiency_of_an_ideal_solar_cell_0.5_μm_thick_by_direct_absorption_percent": 5.7}, "structure": {"cell": {"a": 5.734, "b": 9.918, "c": 5.816, "beta": 109.4}, "sites": [["Na", "2a", 0, 0, 0], ["Na", "2d", 0, 0.5, 0.5], ["Na", "4g", 0, 0.3409, 0], ["Pb", "4h", 0, 0.1672, 0.5], ["O", "4i", 0.2155, 0, 0.7239], ["O", "8j", 0.2441, 0.18, 0.2772]], "relaxed_in": "r²SCAN", "starting_structure": "a calculated one from the Open Quantum Materials Database"}, "ground_state": {"method": "r²SCAN", "program": "dft", "energy_above_hull_meV_per_atom": 0, "magnetic_order": "none"}, "notes_on_the_results": {"notes": ["Every transition is moved up by 0.81 eV, which makes the least direct gap 2.68 eV, as in HSE06. The band gap in HSE06 is 2.58 eV, and without phonons nothing is absorbed between the two.", "The transition across r²SCAN's least direct gap, at Γ, is forbidden or nearly so: its Kane energy 2|p|²/m is under 0.01 eV. The first transition at that point whose mean Kane energy is 1 eV or more lies 0.31 eV higher.", "Some polarisation reaches 1 per μm at 2.82 eV, and at 2.98 eV all of them do, a spread of 0.17 eV. The first polarisation lies at 41° from a and the last at 26° from c, 86° apart.", "Up to 10 eV, the mean ε₂, smoothed by 0.1 eV, has peaks of 2.7 at 4.5 eV, 3.0 at 5.6 eV, 2.9 at 7.0 eV and 6.9 at 8.2 eV.", "The mean index rises by 0.0993 from 656 to 486 nm, for an Abbe number of 10.9, which doesn't count, since the crystal absorbs at or near those wavelengths.", "Sunlight (AM1.5G) offers 5.2 mA/cm² above the band gap of 2.58 eV, of which a film 500 nm thick on a mirror, with no reflection at its front, absorbs 2.7 by direct transitions. With only the radiative loss of a perfect absorber with that gap, a film's efficiency would be 5.7%."]}, "run_times": {"this_property": ["HSE06 single point with band energies (12 atoms, 63 k-points, bands at 8 k-points): 20 s on 16 vCPUs (Intel Xeon).", "r²SCAN single point with independent-particle optics (12 atoms, 96 k-points, 48-point k-mesh for the optics, 85 bands, k·p interpolation between the k-points): 67 s on 4 vCPUs (Intel Xeon).", "r²SCAN single point with independent-particle optics (12 atoms, 96 k-points, 1 k-point for the optics, 18 empty bands): 22 s on 4 vCPUs (Intel Xeon).", "Together these used 11 vCPU-minutes."]}}